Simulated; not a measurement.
{"material": "amorphous Si₇₆B₂₄ oxynitride with 5% N", "nominal_atomic_percent": {"B": 8.47, "N": 3.24, "O": 61.48, "Si": 26.82}, "how_its_cells_were_made": "The learned potential PET-MAD-S 1.6 cooled 6 melts of about 102 atoms (starting temperature 4400 to 4500 K) at 120 K/ps, with its pressure corrected to DFT's, to 45% of their starting temperature, and then to 300 K in a few ps. VASP, in r²SCAN+rVV10 without spin, then relaxed each glass's atoms and volume at 0 K. Springs kept the hot anions from pairing. So fast a quench leaves more disorder than a real glass has, and the composition may really crystallise or unmix.", "caution": "Some of these results are doubtful; see the notes after them.", "cell": "Number 1 of 6. One cell's values scatter about the glass's.", "atoms_in_the_cell": {"B": 9, "N": 3, "O": 63, "Si": 27}, "structure": {"method": "A learned potential's quench, last relaxed in r²SCAN+rVV10 by our DFT code.", "cubic_cell_side_angstrom": 11.25, "positions_angstrom": {"B": [[10.03, 2.37, 5.24], [1.47, 4.48, 0.59], [11.11, 1.03, 1.37], [1.24, 5.33, 3.99], [3.62, 5.2, 1.29], [9.4, 8.84, 1.32], [7.65, 4.43, 10.97], [10.98, 5.34, 1.91], [9.76, 2.69, 2.66]], "N": [[7.79, 1.34, 8.14], [10.1, 2.07, 1.39], [9.86, 2.43, 6.52]], "O": [[3.09, 3.56, 7.1], [10.74, 9.69, 9.84], [3.78, 1.84, 8.96], [1.79, 3.15, 0.57], [5.13, 0.61, 3.41], [2.89, 10.87, 6.65], [2.16, 8.49, 5.78], [8.64, 5.37, 11.1], [3.81, 10.22, 1.67], [0.91, 9.67, 7.74], [9.9, 2.41, 9.48], [5.45, 9.02, 9.29], [7.24, 6.66, 1.66], [0.63, 9.22, 3.71], [5.95, 0.66, 10.06], [8.9, 3.75, 2.7], [8.53, 0.68, 10.79], [5.66, 6.1, 3.7], [2.8, 1.95, 5.16], [5.12, 4.12, 8.61], [9.14, 7.93, 0.35], [3.75, 4.0, 1.97], [7.03, 0.97, 5.4], [0.76, 0.23, 5.12], [2.96, 1.44, 2.25], [7.31, 1.83, 2.98], [5.97, 10.78, 7.3], [7.02, 6.02, 8.58], [1.5, 9.65, 0.4], [4.39, 4.16, 4.96], [6.09, 5.87, 6.22], [10.91, 7.6, 5.57], [10.24, 2.28, 3.93], [4.56, 6.52, 9.43], [7.69, 10.1, 9.13], [9.89, 6.13, 2.06], [6.36, 4.83, 10.72], [2.46, 5.45, 0.61], [8.55, 8.76, 5.13], [3.57, 8.44, 10.88], [4.32, 2.14, 0.2], [8.68, 6.65, 6.61], [3.21, 8.53, 8.17], [0.17, 4.91, 0.69], [5.38, 2.13, 6.96], [9.77, 10.76, 3.99], [1.79, 4.42, 4.87], [10.26, 9.86, 1.14], [4.63, 6.1, 1.31], [10.29, 0.26, 8.01], [0.16, 0.6, 0.09], [3.44, 11.05, 10.49], [2.93, 10.8, 4.05], [7.24, 10.44, 3.51], [6.76, 8.27, 7.21], [0.43, 4.84, 3.01], [6.97, 3.98, 4.58], [9.69, 8.95, 7.5], [8.84, 8.68, 2.55], [1.52, 6.67, 4.03], [6.43, 4.23, 2.06], [0.44, 0.43, 2.46], [7.97, 3.12, 11.12]], "Si": [[4.34, 2.92, 7.91], [4.4, 1.08, 10.23], [0.07, 10.22, 11.22], [2.37, 0.4, 5.32], [7.37, 3.44, 3.1], [9.27, 2.13, 11.0], [4.16, 8.09, 9.42], [5.73, 5.4, 9.34], [6.49, 9.52, 8.19], [9.49, 8.0, 6.21], [2.99, 3.53, 5.49], [3.74, 0.12, 2.8], [9.5, 1.7, 8.0], [10.68, 9.99, 8.26], [0.12, 10.78, 3.78], [7.14, 6.69, 7.13], [5.99, 5.79, 2.14], [5.75, 5.02, 4.9], [7.48, 0.4, 9.58], [8.62, 9.66, 3.81], [3.09, 9.84, 0.25], [2.34, 9.39, 7.11], [8.71, 6.5, 0.99], [1.0, 8.02, 4.75], [6.57, 1.02, 6.95], [6.66, 0.64, 3.87], [3.21, 2.65, 1.24]]}}, "density": {"method": "The volume that VASP's r²SCAN+rVV10 gave after the learned potential's quench.", "known_error": "It was 4% from the measured density (root mean square) in 45 oxide glasses and dense films.", "g_per_cm3": 2.22}, "thermal_conductivity": {"method": "Calculated by the harmonic theory of Allen and Feldman, in r²SCAN+rVV10 without spin, by our plane-wave PAW DFT code. That relaxed the cell's atoms again at its volume, to 0.003 eV/Å, and found its force constants by perturbation theory, at 500 eV and Γ. They were interpolated to 4×4×4 wavevectors, with the long-ranged forces of the Born charges. A mode's diffusivity sums its couplings to the others by the heat flux, and we gave that sum's delta function a Gaussian's standard deviation of 1.6 meV, which is four spacings of the lower half of the modes. The modes have Bose–Einstein statistics, and the structure is frozen at every temperature. Anharmonicity, the long free paths of sound waves, any electrons' heat and a film's interfaces are left out.", "known_error": "It usually reads low, and it failed its check on films. For about 55 bulk oxide glasses at room temperature, it gave a median 0.8 of the measured value, and 0.65 to 1.1 for eight in ten. About a quarter of those were measured as diffusivities, which we multiplied by our own heat capacities. For 19 oxide and nitride films the median was 0.8 too, but that range was 0.5 to 1.6, and it predicted the changes between one laboratory's films no better than assuming none. In–Zn and In–Ga–Zn oxides read 0.45 to 0.75, and no oxide of Hf or Zr could be checked. Other temperatures are nearly unchecked, and the cold values can be much lower still, as Si₃N₄'s was at 100 K.", "at_300_k_w_per_m_k": 0.865, "along_x_y_and_z_at_300_k_w_per_m_k": [0.802, 0.827, 0.966], "by_temperature_w_per_m_k": {"100 K": 0.422, "150 K": 0.588, "200 K": 0.708, "250 K": 0.797, "300 K": 0.865, "400 K": 0.96, "500 K": 1.02, "600 K": 1.06}}, "dielectric_response": {"method": "Perturbation theory in r²SCAN+rVV10 by our DFT code, on a shifted 2×2×2 mesh, with the ions' part from the harmonic modes at Γ. One soft mode can dominate that part in a cell.", "known_error": "These weren't themselves checked against measurements. In 356 oxide cells both constants were a median 2% above those of a method in VASP, whose static constant erred by about 25% against measured oxides. That one was 1.6 to 1.8 times too high for five of nine films with much La or Zr, and only 0.4 to 0.6 of the four highest measured constants, those of Nb₂O₅, SrTa₂O₆, LaLuO₃ and a bismuth borate.", "electronic_dielectric_constant": 2.23, "static_dielectric_constant": 3.94, "mean_born_charges_e": {"B": 2.15, "N": -1.87, "O": -1.61, "Si": 3.25}}, "notes_on_the_results": {"caution": ["In this cell, as last relaxed in r²SCAN+rVV10 by our DFT code, boron has only two neighbours within 2 Å at 1 of 9 sites. The learned potential's fast quench often leaves such atoms, which a real glass needn't have. In r²SCAN+rVV10, cells with them typically have a harmonic mode at 1,800 to 2,100 cm⁻¹, which cells without them lack."]}, "run_times": ["r²SCAN+rVV10 relaxation, perturbation theory with a field and Allen–Feldman sums in our DFT code (102 atoms): 397 s on 16 vCPUs (AMD EPYC)."]}